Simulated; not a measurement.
{"formula": "BaMgGa2Si", "space_group": "Imm2", "property": "electric field gradients and quadrupole couplings", "method": {"name": "r²SCAN", "program": "dft", "known_error": "In our tests on 74 crystals, 83 quadrupole couplings of various elements lay typically 10% from the measured ones, and within 25% four times in five, though small ones can be far off."}, "notes": ["The gradients are for atoms at rest. Vzz is the tensor's principal value of largest size. A coupling is the size of eQVzz/h, for the isotope's tabulated quadrupole moment Q (Stone, IAEA, INDC(NDS)-0833, 2021). A site's number counts its element's sites in the structure's order."], "caution": "Some of these results are doubtful; see the notes after them.", "values": {"sites": {"Ba": {"Vzz_1e21_V_per_m2": 7.77, "asymmetry": 0.28, "isotope": "137Ba", "quadrupole_coupling_size_MHz": 44.3, "highest_NQR_line_MHz": 22.4}, "Mg": {"Vzz_1e21_V_per_m2": -0.98, "asymmetry": 0.17, "isotope": "25Mg", "quadrupole_coupling_size_MHz": 4.72, "highest_NQR_line_MHz": 1.41}, "Ga1": {"Vzz_1e21_V_per_m2": -6.43, "asymmetry": 0.37, "Vzz_axis": "along b", "isotope": "69Ga", "quadrupole_coupling_size_MHz": 26.6, "highest_NQR_line_MHz": 13.6}, "Ga2": {"Vzz_1e21_V_per_m2": 3.57, "asymmetry": 0.63, "Vzz_axis": "along b", "isotope": "69Ga", "quadrupole_coupling_size_MHz": 14.8, "highest_NQR_line_MHz": 7.85}, "Si": {"Vzz_1e21_V_per_m2": -4.97, "asymmetry": 0.34}}}, "structure": {"cell": {"a": 4.589, "b": 4.603, "c": 10.892}, "sites": [["Ba", "2a", 0, 0, 0], ["Mg", "2b", 0, 0.5, 0.2458], ["Ga", "2a", 0, 0, 0.381], ["Ga", "2b", 0, 0.5, 0.7494], ["Si", "2a", 0, 0, 0.6112]], "relaxed_in": "r²SCAN", "starting_structure": "a calculated one from the Alexandria database"}, "ground_state": {"method": "r²SCAN", "program": "dft", "energy_above_hull_meV_per_atom": 56, "magnetic_order": "none"}, "notes_on_the_results": {"notes": ["By Löwdin's projections, Ga1's p orbital along the axis of Vzz holds 1.08 electrons, and the two across it 0.75 each on average; Ga2's p orbital along the axis of Vzz holds 0.70 electrons, and the two across it 0.74 each on average. These counts move charge from anions to cations, so they compare only between sites with like neighbours, and to about 0.03 electron. In our tests such counts followed large changes of a gradient, but not always those of about 10%.", "At Ba, Mg and Si, a coarser mesh of k-points may change the gradient by up to a quarter, or by 0.04 × 10²¹ V/m² where it is small."]}, "run_times": {"this_property": ["r²SCAN single point with electric field gradients (5 atoms, 3,888 k-points): 20 s on 16 vCPUs (AMD EPYC).", "r²SCAN single point with electric field gradients (5 atoms, 1,600 k-points): 37 s on 4 vCPUs (AMD EPYC).", "r²SCAN single point (5 atoms, 864 k-points): 32 s on 4 vCPUs (AMD EPYC).", "Together these used 9.9 vCPU-minutes."]}}